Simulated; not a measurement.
{"formula": "Ni3Co2Se8", "space_group": "C2/m", "property": "relaxed structure and formation energy", "method": {"name": "r²SCAN", "program": "dft", "known_error": "On magnetic metals in our tests, it missed measured formation enthalpies by 0.08 eV per atom and volumes by 2% on average. Its competing phases and elements may have used any of our builds. Put on one zero, their energies agreed within 0.13 meV per atom in nine of ten, but about one magnetic run in fifty ended in another state."}, "notes": ["A learned potential took the relaxation's first steps, and DFT finished it. No distortion of lower symmetry was looked for, except any that an order of spins or orbitals brings, so the crystal may be unstable against one.", "The hull is built from a list of measured and predicted phases of these elements, in the same method. Most of those were relaxed by a learned potential and then loosely by DFT, which in a few left the potential's cell as it was.", "In our tests the cohesive energies of 22 transition metals missed by 0.4 eV per atom on average, and a compound carries its elements' errors in proportion.", "The states at the Fermi level are averaged over about 0.1 eV.", "A label such as Ni1 counts that element's sites, in the structure's order.", "The formation energy is relative to ferromagnetic fcc Ni, ferromagnetic fcc Co (lower in r²SCAN than its usual form) and trigonal Se.", "Our list of phases has no other structure of this formula, so none was compared.", "Without a U, r²SCAN can turn an insulating sulfide or selenide with moments into a metal, as r²SCAN did GaV₄S₈ in our tests, though most such metals had no gap in HSE06 either.", "r²SCAN can give a metal moments that are too large, or that the real one lacks, and can choose the wrong order."], "caution": "Some of these results are doubtful; see the notes after them.", "values": {"formation_energy_eV_per_atom": -0.329, "energy_above_hull_meV_per_atom": 26, "cohesive_energy_eV_per_atom": 3.69, "band_gap_eV": 0.0, "states_at_fermi_level_per_eV_per_atom": 0.43, "unenhanced_sommerfeld_coefficient_mJ_per_K2_per_mol_of_atoms": 1.01, "density_g_per_cm3": 6.67, "volume_Å3_per_atom": 17.74, "magnetic_order": "antiferromagnetic", "kind_of_order_is_decided_in_this_method": false, "net_moment_μB_per_formula_unit": 0.0, "dimensions_of_bonding": 3, "is_polar": false, "nearest_neighbours_Å": {"Co–Se": 2.31, "Ni–Se": 2.35}, "neighbours": {"Ni1": "6 Se (4 at 2.46 and 2 at 2.47 Å) and 2 Co at 2.73 Å [NiSe₆ octahedron]", "Ni2": "6 Se (2 at 2.35, 2 at 2.42 and 2 at 2.43 Å) [NiSe₆ octahedron, angles 82 to 96°]", "Co": "6 Se at 2.31 to 2.43 Å and 1 Ni at 2.73 Å [CoSe₆ octahedron, angles 83 to 98°]", "Se1": "3 Ni (2 at 2.42 and 1 at 2.47 Å) and 1 Co at 2.43 Å", "Se2": "1 Co at 2.31 Å and 2 Ni at 2.35 Å", "Se3": "2 Co at 2.38 and 2.40 Å and 2 Ni at 2.43 and 2.46 Å"}, "shortest_distances_of_other_pairs_Å": {"Ni–Ni": 3.42, "Co–Co": 3.54}, "lowest_mixture_of_other_formulas": [{"formula": "Ni2CoSe4", "space_group": "Imma", "share_of_atoms": 0.538, "formation_energy_eV_per_atom": -0.376, "structure_is_by_analogy": true}, {"formula": "Ni3CoSe8", "space_group": "C2/m", "share_of_atoms": 0.308, "formation_energy_eV_per_atom": -0.33, "structure_is_from": "Alexandria"}, {"formula": "CoSe2", "space_group": "Pnnm", "share_of_atoms": 0.154, "formation_energy_eV_per_atom": -0.335, "structure_is_from": "the Materials Project"}], "energy_above_that_mixture_meV_per_atom": 26}, "structure": {"cell": {"a": 10.601, "b": 7.071, "c": 8.072, "beta": 130.34}, "sites": [["Ni", "2a", 0, 0, 0], ["Ni", "4h", 0, 0.2584, 0.5], ["Co", "4i", 0.2626, 0, 0.0098], ["Se", "4i", 0.0236, 0, 0.3255], ["Se", "4i", 0.4673, 0, 0.6685], ["Se", "8j", 0.2132, 0.2486, 0.165]], "relaxed_in": "r²SCAN", "before_relaxation": {"source": "a calculated one from the Alexandria database", "space_group": "C2/m", "cell": {"a": 10.426, "b": 7.13, "c": 8.046, "beta": 129.19}, "sites": [["Ni", "2a", 0, 0, 0], ["Ni", "4h", 0, 0.2601, 0.5], ["Co", "4i", 0.2632, 0, 0.0102], ["Se", "4i", 0.0226, 0, 0.324], ["Se", "4i", 0.4664, 0, 0.6734], ["Se", "8j", 0.2127, 0.2494, 0.1664]]}}, "notes_on_the_results": {"notes": ["Through its 6 Se, Ni1 shares faces with 2 Co, and corners with 8 Ni (Ni–Se–Ni 129 to 130°) and 4 Co. Through its 6 Se, Ni2 shares edges with 2 Ni and 4 Co, and corners with 4 Ni (Ni–Se–Ni 129 to 130°). Through its 6 Se, Co shares a face with 1 Ni, edges with 4 Ni and 2 Co, and corners with 2 Ni.", "The relaxed crystal is itself among the listed phases, one from Alexandria.", "The magnetic order is undecided, since the lowest states are too close to rank with confidence."]}, "run_times": {"relaxation_and_ground_state": ["The learned potential PET-OMat, first guess at the structure, which DFT may not use (13 atoms): 7 s on 4 vCPUs (Intel Xeon).", "r²SCAN single point, 5 runs (13 atoms): from 16 s (150 k-points, light settings) to 66 s (45 k-points, spin-polarised) on 4 vCPUs (AMD EPYC), summing to 2.3 min.", "r²SCAN single point, 17 runs: from 11 s (13 atoms, 150 k-points, spin-polarised, light settings) to 75 s (26 atoms, 192 k-points, spin-polarised) on 16 vCPUs (AMD EPYC), summing to 7.9 min.", "r²SCAN relaxation, 2 runs: 20 s (13 atoms, 180 k-points, 6 steps) and 2.5 min (26 atoms, 192 k-points, spin-polarised, 5 steps) on 16 vCPUs (AMD EPYC).", "r²SCAN single point with band energies (26 atoms, 192 k-points, bands at 154 k-points, spin-polarised): 3.0 min on 16 vCPUs (AMD EPYC).", "Together these used 3.8 vCPU-hours."]}}